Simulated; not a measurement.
{"formula": "Ta2Nb2Tc", "space_group": "I4/mmm", "property": "plasma frequency and Fermi velocity", "method": {"name": "r²SCAN", "program": "The DFT code and BoltzTraP2 26.3.1", "known_error": "In our tests on 28 metals, its plasma frequencies missed the measured ones by 13% in the median and were mostly too high, most of all in the magnets Fe and FeSn, at 1.7 and 2.6 times the measured."}, "notes": ["BoltzTraP2 interpolated the bands from 528 irreducible k-points. The sums over the Fermi surface are at 300 K, without spin–orbit coupling. The plasma frequency is Drude's, unscreened. All electrons are taken to have one mean free path λ, which isn't calculated. Correlations that make electrons heavier are left out."], "values": {"plasma_frequency_eV": 6.69, "rms_fermi_velocity_1e5_m_per_s": 6.41, "resistivity_times_mean_free_path_1e-16_ohm_m2": 7.39, "lowest_plasma_frequency_eV": 5.35, "highest_plasma_frequency_eV": 7.27, "resistivity_times_mean_free_path_along_best_axis_1e-16_ohm_m2": 6.2, "resistivity_times_mean_free_path_along_worst_axis_1e-16_ohm_m2": 12.0}, "structure": {"cell": {"a": 3.221, "c": 16.485}, "sites": [["Ta", "4e", 0, 0, 0.4053], ["Nb", "4e", 0, 0, 0.2004], ["Tc", "2a", 0, 0, 0]], "relaxed_in": "r²SCAN", "starting_structure": "a calculated one from the Alexandria database"}, "ground_state": {"method": "r²SCAN", "program": "dft", "energy_above_hull_meV_per_atom": 16, "magnetic_order": "none"}, "notes_on_the_results": {"notes": ["The plasma frequency is 7.27 eV in the ab plane and 5.35 along c, with a root mean square of 6.69. On their own k-mesh, these sums have 0.71 states per eV and atom at the Fermi level.", "The resistivity times λ is 6.20 × 10⁻¹⁶ Ω m² in the ab plane and 12.0 along c, with a harmonic mean of 7.39."]}, "run_times": {"this_property": ["r²SCAN single point with band energies, 4 runs (5 atoms, 576 k-points): from 6 s (bands at 87 k-points) to 10 s (bands at 320 k-points) on 4 vCPUs (AMD EPYC), summing to 33 s.", "r²SCAN single point with band energies (5 atoms, 576 k-points, bands at 528 k-points): 8 s on 16 vCPUs (Intel Xeon).", "BoltzTraP2, band interpolation and Boltzmann transport, 3 runs (5 atoms, 6 bands): from 9 s (87 irreducible k-points) to 11 s (528 irreducible k-points) on 4 vCPUs (AMD EPYC), summing to 30 s.", "Together these used 6.3 vCPU-minutes."]}}